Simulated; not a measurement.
{"formula": "YRhCuAu", "space_group": "Pmmm", "property": "plasma frequency and Fermi velocity", "method": {"name": "r²SCAN", "program": "The DFT code and BoltzTraP2 26.3.1", "known_error": "In our tests on 28 metals, its plasma frequencies missed the measured ones by 13% in the median and were mostly too high, most of all in the magnets Fe and FeSn, at 1.7 and 2.6 times the measured."}, "notes": ["BoltzTraP2 interpolated the bands from 468 irreducible k-points. The sums over the Fermi surface are at 300 K, without spin–orbit coupling. The plasma frequency is Drude's, unscreened. All electrons are taken to have one mean free path λ, which isn't calculated. Correlations that make electrons heavier are left out."], "values": {"plasma_frequency_eV": 3.45, "rms_fermi_velocity_1e5_m_per_s": 8.3, "resistivity_times_mean_free_path_1e-16_ohm_m2": 35.9, "lowest_plasma_frequency_eV": 3.32, "highest_plasma_frequency_eV": 3.55, "resistivity_times_mean_free_path_along_best_axis_1e-16_ohm_m2": 33.9, "resistivity_times_mean_free_path_along_worst_axis_1e-16_ohm_m2": 37.9}, "structure": {"cell": {"a": 3.937, "b": 3.961, "c": 4.333}, "sites": [["Y", "1a", 0, 0, 0], ["Rh", "1f", 0.5, 0.5, 0], ["Cu", "1g", 0, 0.5, 0.5], ["Au", "1d", 0.5, 0, 0.5]], "relaxed_in": "r²SCAN", "starting_structure": "a calculated one from the Alexandria database"}, "ground_state": {"method": "r²SCAN", "program": "dft", "energy_above_hull_meV_per_atom": 81, "magnetic_order": "none"}, "notes_on_the_results": {"notes": ["The plasma frequency is 3.55 eV along a, 3.48 along b and 3.32 along c, with a root mean square of 3.45. On their own k-mesh, these sums have 0.11 states per eV and atom at the Fermi level.", "The resistivity times λ is 33.9 × 10⁻¹⁶ Ω m² along a, 36.0 along b and 37.9 along c, with a harmonic mean of 35.9."]}, "run_times": {"this_property": ["r²SCAN single point with band energies, 3 runs (4 atoms, 640 k-points): from 16 s (bands at 195 k-points) to 21 s (bands at 468 k-points) on 4 vCPUs (Intel Xeon), summing to 56 s.", "BoltzTraP2, band interpolation and Boltzmann transport, 2 runs (4 atoms, 3 bands): 7 s (195 irreducible k-points) and 9 s (468 irreducible k-points) on 4 vCPUs (Intel Xeon).", "Together these used 4.8 vCPU-minutes."]}}